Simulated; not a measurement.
{"formula": "Hg2ReO5(OH)", "space_group": "Cm", "property": "effective masses", "method": {"name": "r²SCAN+rVV10 without spin–orbit coupling or phonons, as the bare bands' conductivity masses, averaged over each edge's carriers at 300 K", "program": "The DFT code and BoltzTraP2 26.3.1", "known_error": "We have no test on bands as narrow as its holes', whose masses depend strongly on the functional, and whose real carriers often hop as small polarons, while in our tests the electrons' masses of 12 semiconductors were 8% off HSE06's."}, "notes": ["A carrier's mass is the harmonic mean over directions.", "The distance to the next band is the least at one k-point, among the states within 0.1 eV of the edge.", "Spin–orbit coupling on its heavy atoms can change the masses markedly.", "Coordinates of k are in the reciprocal axes of the conventional cell.", "The remaining notes are on the crystal's structure and ground state.", "The gap in r²SCAN+rVV10 is typically 20 to 30% too narrow, by our tests."], "caution": "Some of these results are doubtful; see the notes after them.", "values": {"electron_mass_mₑ": 0.67, "electron_masses_by_direction_mₑ": {"along b": 0.56, "at 5° from c": 0.67, "at 5° from the normal to the bc plane": 0.84}, "electron_density_of_states_mass_mₑ": 0.67, "effective_density_of_conduction_states_at_300_K_per_cm3": 1.4e+19, "conduction_bottom_at": "Γ", "distance_to_the_next_conduction_band_eV": 1.21, "hole_mass_mₑ": 3.3, "hole_masses_by_direction_mₑ": {"at 8° from c": 1.7, "along b": 3.9, "at 8° from the normal to the bc plane": 14}, "hole_density_of_states_mass_mₑ": 10, "effective_density_of_valence_states_at_300_K_per_cm3": 8.1e+20, "valence_top_at": "zone-boundary point k = (0.5, 0.5, 0)", "distance_to_the_next_valence_band_eV": 0.07}, "structure": {"cell": {"a": 8.85, "b": 6.754, "c": 6.546, "beta": 128.2}, "sites": [["Hg", "4b", 0, 0.2476, 0], ["Re", "2a", 0.0641, 0, 0.5476], ["O", "2a", 0.1818, 0, 0.8857], ["O", "2a", 0.5488, 0, 0.8696], ["O", "2a", 0.8225, 0, 0.4024], ["O", "2a", 0.918, 0, 0.0848], ["O", "4b", 0.146, 0.2186, 0.5068], ["H", "2a", 0.6888, 0, 0.9454]], "relaxed_in": "r²SCAN+rVV10", "starting_structure": "a calculated one from the Alexandria database"}, "ground_state": {"method": "r²SCAN+rVV10", "program": "dft", "energy_above_hull_meV_per_atom": 49, "magnetic_order": "none"}, "notes_on_the_results": {"notes": ["HSE06 puts the valence top near k = (0, 0.32, 0), so the holes' masses may differ from these."]}, "run_times": {"this_property": ["r²SCAN+rVV10 single point with band energies, 5 runs (10 atoms, 4×4×4 k-mesh): from 6 s (bands at 97 k-points) to 19 s (bands at 320 k-points) on 16 vCPUs, summing to 63 s.", "r²SCAN+rVV10 single point with band energies (10 atoms, 4×4×4 k-mesh, bands at 1 k-point): 12 s on 4 vCPUs (Intel Xeon).", "BoltzTraP2, band interpolation and Boltzmann transport (10 atoms, 4 bands, 612 irreducible k-points): 6 s on 4 vCPUs (AMD EPYC).", "Together these used 18 vCPU-minutes."]}}